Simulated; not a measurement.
{"formula": "VNi3Al2", "space_group": "P4/mmm", "property": "vacancy", "of": {"defect": "Ni vacancy", "site": ["Ni", "1d", 0.5, 0.5, 0.5], "charge": 0}, "method": {"name": "r²SCAN supercell, relaxed in a fixed cell", "program": "dft", "known_error": "In 25 pure metals the vacancy's energy was 0.3 eV from the measured one on average and up to 1.1 eV off; no alloy or metallic compound was checked, and of magnetic compounds only two oxides, whose O vacancies were 0.3 and 0.9 eV too high."}, "notes": ["It is in an antiferromagnetic supercell of 108 atoms that repeats every 8.4 Å.", "In the compound the chemical potential of Ni is at most its element's, and wherever it is lower, the vacancy costs less by as much.", "An element's sites are numbered in the order in which the structure lists them.", "The remaining notes are on the crystal's structure and ground state.", "r²SCAN can give a metal moments that are too large, or that the real one lacks, and can choose the wrong order."], "caution": "The crystal's structure or ground state is in some doubt; see the notes after the results.", "structure": {"cell": {"a": 2.787, "c": 9.198}, "sites": [["V", "1a", 0, 0, 0], ["Ni", "1d", 0.5, 0.5, 0.5], ["Ni", "2h", 0.5, 0.5, 0.1775], ["Al", "2g", 0, 0, 0.3377]], "relaxed_in": "r²SCAN", "starting_structure": "a calculated one from the Alexandria database"}, "values": {"formation_energy_with_its_atom_put_in_its_element_eV": 1.1, "the_same_with_no_atom_moved_eV": 1.3, "element_as": "ferromagnetic fcc Ni (space group Fm-3m)", "change_of_net_moment_muB": 0.0}, "ground_state": {"method": "r²SCAN", "program": "dft", "energy_above_hull_meV_per_atom": 31, "magnetic_order": "antiferromagnetic", "kind_of_order_is_decided_in_this_method": false}, "notes_on_the_results": {"notes": ["Of the sites that DFT relaxed, the cheapest is Ni1.", "Relaxing moves the nearest atoms: 8 Al by 0.07 Å inwards on average; 6 Ni by 0.04 Å outwards on average.", "A learned potential (PET-OMat) gave DFT its first guesses. It also pushed the atoms around this vacancy to look for other minima, and the lowest that it reached in that way led DFT to the same energy as another starting structure. Also relaxed: Ni2 from its first guess, 0.35 eV higher (its largest move is Al's 0.11 Å); Ni2 from a pushed guess, 0.63 eV higher (its largest move is Al's 0.11 Å).", "The remaining notes are on the crystal's structure and ground state.", "The magnetic order is undecided, since the lowest states are too close to rank with confidence."]}, "run_times": {"this_property": ["The learned potential PET-OMat, relaxations of a supercell with a vacancy (107 atoms, 2 defect positions): 1.8 min on 16 vCPUs (Intel Xeon).", "r²SCAN relaxation in a fixed cell, 4 runs (16 k-points, spin-polarised): from 36 min (108 atoms, 4 steps) to 3.1 h (107 atoms, 7 steps) on 16 vCPUs, summing to 5.6 h.", "r²SCAN relaxation in a fixed cell (107 atoms, 16 k-points, spin-polarised, 8 steps): 4.8 h on 32 vCPUs (AMD EPYC).", "r²SCAN relaxation in a fixed cell, with its SCF unconverged (107 atoms, 16 k-points, spin-polarised): 90 min on 16 vCPUs (Intel Xeon).", "r²SCAN single point, 4 runs (spin-polarised): from 63 s (12 atoms, 1,152 k-points) to 14 min (107 atoms, 16 k-points) on 16 vCPUs, summing to 26 min.", "r²SCAN single point (12 atoms, 144 k-points, spin-polarised): 45 s on 4 vCPUs (Intel Xeon).", "r²SCAN single point (107 atoms, 128 k-points, spin-polarised): 36 min on 32 vCPUs (Intel Xeon).", "Together these used 295 vCPU-hours.", "Its runs, timed or not, include those on the perfect crystal, but not any shared ones behind its element's energy."]}}